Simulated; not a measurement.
{"formula": "Sr2Pd4Ga3Bi", "space_group": "P-4m2", "property": "orbital make-up of the electronic states", "method": {"name": "r²SCAN, with Löwdin's projections of the states", "program": "our DFT code", "known_error": "In our tests on 61 crystals, our DFT code and VASP agreed within 0.05 eV on a centre and 1 point on a share nine times in ten, but another choice of orbitals often changes a share by 10 to 60% of itself, and typically moves a centre by 0.1 eV, or by 0.3 for an early metal's d and 0.7 for a metal's p."}, "notes": ["Our DFT code projects the states on free atoms' orbitals, made orthogonal by Löwdin's method, and our own script averages over energy, so counts and shares are approximate.", "A shell's centre is the mean energy of the middle 80% of its filled states, over all its element's atoms, and its marks are the means around their 10% and 90% points. Its count includes its share of the bonds, so a formally empty shell has one too.", "Energies are from the Fermi level, and states are counted down to −12 eV, or −17 for Ga 4s, Ga 4p, Bi 6s and Bi 6p. A shell may have gaps between its marks, so its centre is a mean and needn't be a level. Weight in a distant band can pull a mark far out, and the centre too.", "Densities of states are of both spins, and are converged to about 5%, except beside narrow peaks and in dips. Those at the Fermi level are averaged over about 0.1 eV, so beside a steep edge they take in its tail.", "The rest of the states lies in shells that aren't named, such as most elements' outer s, or in no orbital, as between the atoms. Most metals' empty p shells aren't projected on, so their neighbours' counts and shares take in part of that weight.", "The empty d shell of Sr is projected on for the shares, and not for the counts.", "The d shell of Sr is wide enough to take in part of the neighbours' states, so its weight at the Fermi level can be too high.", "These states are calculated without spin–orbit coupling, which would split Bi 6p."], "structure": {"cell": {"a": 4.511, "c": 10.451}, "sites": [["Sr", "2g", 0, 0.5, 0.2376], ["Pd", "1a", 0, 0, 0], ["Pd", "1b", 0.5, 0.5, 0], ["Pd", "2g", 0, 0.5, 0.649], ["Ga", "1c", 0.5, 0.5, 0.5], ["Ga", "2g", 0, 0.5, 0.8885], ["Bi", "1d", 0, 0, 0.5]], "relaxed_in": "r²SCAN", "starting_structure": "a calculated one from the Alexandria database"}, "values": {"filled_shells": {"Pd 4d": {"electrons_per_atom": 9.4, "centre_eV": -3.22, "lower_mark_eV": -4.5, "upper_mark_eV": -2.1}, "Ga 4s": {"electrons_per_atom": 1.4, "centre_eV": -6.34, "lower_mark_eV": -7.8, "upper_mark_eV": -1.5}, "Ga 4p": {"electrons_per_atom": 2.2, "centre_eV": -2.64, "lower_mark_eV": -5.2, "upper_mark_eV": -0.4}, "Bi 6s": {"electrons_per_atom": 1.7, "centre_eV": -11.32, "lower_mark_eV": -12.2, "upper_mark_eV": -4.2}, "Bi 6p": {"electrons_per_atom": 3.5, "centre_eV": -3.26, "lower_mark_eV": -6.3, "upper_mark_eV": -0.5}}, "states_at_the_fermi_level_per_eV_per_atom": 0.41, "mean_states_per_eV_per_atom_in_ranges_from_the_fermi_level": {"−1.5 to 0 eV": 0.43, "−0.3 to 0 eV": 0.43, "0 to 0.3 eV": 0.44, "0 to 1.5 eV": 0.42}, "shares_at_the_fermi_level_percent": {"Ga 4p": 35, "Pd 4d": 22, "Sr 4d": 17, "Bi 6p": 12, "Ga 4s": 5, "Bi 6s": 1, "the rest": 8}, "states_at_the_fermi_level_per_eV_per_atom_of_its_element": {"Sr 4d": 0.34, "Pd 4d": 0.22, "Ga 4s": 0.072, "Ga 4p": 0.48, "Bi 6s": 0.035, "Bi 6p": 0.48}}, "ground_state": {"method": "r²SCAN", "program": "our DFT code", "energy_above_hull_meV_per_atom": 125, "magnetic_order": "none"}, "notes_on_the_results": {"notes": ["Within 1.5 eV of the Fermi level the density of states, per eV and atom and averaged over about 0.1 eV, is highest (0.57) at −0.85 eV. Within 1.5 eV of the Fermi level it is lowest (0.25) at −1.30 eV."]}, "run_times": {"this_property": ["Our DFT code, r²SCAN single point with density of states, 2 runs (10 atoms, 256 k-points, 1,575-point k-mesh for the density of states): 32 s each on 16 vCPUs (AMD EPYC).", "Of these, the runs added for the analysis of the shells (methods run: r²SCAN) used 8.5 vCPU-minutes.", "Of these, the runs added for the analysis of the Fermi level (methods run: r²SCAN) used 8.5 vCPU-minutes.", "A calculation may also rest on runs that weren't added for it."]}}